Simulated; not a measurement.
{"formula": "Mn3SbTe3", "space_group": "P6_3/m", "property": "plasma frequency and Fermi velocity", "method": {"name": "r²SCAN+rVV10", "program": "The DFT code and BoltzTraP2 26.3.1", "known_error": "In our tests on 28 metals, its plasma frequencies missed the measured ones by 13% in the median and were mostly too high, most of all in the magnets Fe and FeSn, at 1.7 and 2.6 times the measured."}, "notes": ["BoltzTraP2 interpolated the bands from 1288 irreducible k-points. The sums over the Fermi surface are at 300 K, without spin–orbit coupling. The plasma frequency is Drude's, unscreened. All electrons are taken to have one mean free path λ, which isn't calculated. Correlations that make electrons heavier are left out.", "These are the figures of the magnetic order that is given, and can change much with that order.", "The remaining notes are on the crystal's structure and ground state.", "r²SCAN+rVV10 can give a metal moments that are too large, or that the real one lacks, and can choose the wrong order.", "r²SCAN's large moments on Mn made several metals' volumes over 5% too large in our tests."], "caution": "The crystal's structure or ground state is in some doubt; see the notes after the results.", "structure": {"cell": {"a": 10.388, "c": 4.027}, "sites": [["Mn", "6h", 0.4829, 0.1198, 0.25], ["Sb", "2c", "1/3", "2/3", 0.25], ["Te", "6h", 0.3512, 0.2946, 0.25]], "relaxed_in": "r²SCAN+rVV10", "starting_structure": "a calculated one, made by putting other elements into a structure from the Materials Project or the Crystallography Open Database and relaxing it with the learned potential PET-OMat"}, "values": {"plasma_frequency_eV": 1.34, "rms_fermi_velocity_1e5_m_per_s": 2.22, "resistivity_times_mean_free_path_1e-16_ohm_m2": 70.6, "lowest_plasma_frequency_eV": 0.92, "highest_plasma_frequency_eV": 1.93, "resistivity_times_mean_free_path_along_best_axis_1e-16_ohm_m2": 38.4, "resistivity_times_mean_free_path_along_worst_axis_1e-16_ohm_m2": 122}, "ground_state": {"method": "r²SCAN+rVV10", "program": "dft", "energy_above_hull_meV_per_atom": 127, "magnetic_order": "antiferromagnetic"}, "notes_on_the_results": {"notes": ["The plasma frequency is 0.92 eV in the ab plane and 1.93 along c, with a root mean square of 1.34. On their own k-mesh, these sums have 0.38 states per eV and atom at the Fermi level.", "The resistivity times λ is 122 × 10⁻¹⁶ Ω m² in the ab plane and 38.4 along c, with a harmonic mean of 70.6.", "The remaining notes are on the crystal's structure and ground state.", "Against the structure on which the magnetic orders were first compared, the lowest one's relaxation strains the crystal by up to 1.7% and shifts atoms by up to 0.12 Å."]}, "run_times": {"this_property": ["r²SCAN+rVV10 single point with band energies, 11 runs (14 atoms, 300 k-points, spin-polarised): from 49 s (bands at 35 k-points) to 4.9 min (bands at 493 k-points) on 16 vCPUs (AMD EPYC), summing to 26 min.", "BoltzTraP2, band interpolation and Boltzmann transport, 5 runs (14 atoms, 14 bands): from 3 s (35 irreducible k-points) to 14 s (1,288 irreducible k-points) on 4 vCPUs (AMD EPYC), summing to 29 s.", "Together these used 6.9 vCPU-hours."]}}